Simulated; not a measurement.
{"formula": "VW7", "space_group": "R-3m", "property": "relaxed structure and formation energy", "method": {"name": "r²SCAN", "program": "dft", "known_error": "On alloys and other crystals with few anions or none in our tests, it missed measured formation enthalpies by 0.05 eV per atom and volumes by 1.5% on average. Its competing phases and elements may have used any of our builds. Put on one zero, their energies agreed within 0.13 meV per atom in nine of ten, but about one magnetic run in fifty ended in another state."}, "notes": ["A learned potential took the relaxation's first steps, and DFT finished it. No distortion of lower symmetry was looked for, except any that an order of spins or orbitals brings, so the crystal may be unstable against one.", "The values with spin–orbit coupling rest on a further run, with no atom moved. All the others leave it out.", "The hull is built from a list of measured and predicted phases of these elements, in the same method. Most of those were relaxed by a learned potential and then loosely by DFT, which in a few left the potential's cell as it was.", "In our tests the cohesive energies of 22 transition metals missed by 0.4 eV per atom on average, and a compound carries its elements' errors in proportion.", "The states at the Fermi level are averaged over about 0.1 eV.", "A label such as W1 counts that element's sites, in the structure's order.", "The formation energy is relative to bcc V and bcc W."], "caution": "Some of these results are doubtful; see the notes after them.", "values": {"formation_energy_eV_per_atom": -0.052, "energy_above_hull_meV_per_atom": 0, "cohesive_energy_eV_per_atom": 7.61, "band_gap_eV": 0.0, "states_at_fermi_level_per_eV_per_atom": 0.38, "unenhanced_sommerfeld_coefficient_mJ_per_K2_per_mol_of_atoms": 0.9, "density_g_per_cm3": 17.83, "volume_Å3_per_atom": 15.58, "magnetic_order": "none", "formation_energy_with_spin_orbit_eV_per_atom": -0.049, "band_gap_with_spin_orbit_eV": 0.0, "states_at_fermi_level_with_spin_orbit_per_eV_per_atom": 0.36, "dimensions_of_bonding": 3, "is_polar": false, "nearest_neighbours_Å": {"V–W": 2.71}, "neighbours": {"V": "13 W (7 at 2.71 to 2.73 and 6 at 3.13 to 3.16 Å) and 1 V at 2.72 Å", "W1": "1 V at 2.73 Å and 13 W (7 at 2.74 to 2.75 and 6 at 3.13 to 3.16 Å)", "W2": "1 V at 2.71 Å and 13 W (7 at 2.72 to 2.74 and 6 at 3.13 to 3.16 Å)", "W3": "3 V (1 at 2.71, 1 at 3.13 and 1 at 3.16 Å) and 11 W (7 at 2.71 to 2.74 and 4 at 3.13 to 3.16 Å)"}, "lowest_mixture_of_other_formulas": [{"formula": "VW8", "space_group": "I4/mmm", "share_of_atoms": 0.875, "formation_energy_eV_per_atom": -0.046, "structure_is_from": "OQMD"}, {"formula": "V2W7", "space_group": "P-3m1", "share_of_atoms": 0.125, "formation_energy_eV_per_atom": -0.087, "structure_is_by_analogy": true}], "energy_above_that_mixture_meV_per_atom": -1}, "structure": {"cell": {"a": 8.894, "c": 10.915}, "sites": [["V", "6c", 0, 0, 0.1244], ["W", "6c", 0, 0, 0.3741], ["W", "18h", 0.1657, 0.8343, 0.2079], ["W", "18h", 0.1657, 0.8343, 0.9579]], "relaxed_in": "r²SCAN", "before_relaxation": {"source": "a calculated one from the Alexandria database", "space_group": "R-3m", "cell": {"a": 8.948, "c": 10.975}, "sites": [["V", "6c", 0, 0, 0.1243], ["W", "6c", 0, 0, 0.374], ["W", "18h", 0.1657, 0.8343, 0.2079], ["W", "18h", 0.1657, 0.8343, 0.9579]]}}, "notes_on_the_results": {"notes": ["Another structure of this formula, one from OQMD in space group P4/mmm, lies 4 meV per atom below the crystal, which counts as a tie, and has nearly the same volume.", "No lower state came from starting with parallel or opposed spins."]}, "run_times": {"relaxation_and_ground_state": ["The learned potential PET-OMat, first guess at the structure, which DFT may not use (16 atoms): 7 s on 4 vCPUs (Intel Xeon).", "r²SCAN single point, 10 runs: from 16 s (16 atoms, 54 k-points, spin-polarised) to 85 s (32 atoms, 64 k-points, spin-polarised, light settings) on 4 vCPUs, summing to 6.3 min.", "r²SCAN relaxation, 2 runs (16 atoms): 45 s (175 k-points, 4 steps) and 3.7 min (500 k-points, 5 steps) on 4 vCPUs.", "r²SCAN single point with band energies (16 atoms, 196 k-points, bands at 98 k-points): 25 s on 4 vCPUs (Intel Xeon 6975P-C).", "r²SCAN single point with density of states (16 atoms, 108 k-points, 864-point k-mesh for the density of states): 41 s on 4 vCPUs (Intel Xeon 6975P-C).", "r²SCAN+SOC single point with density of states (16 atoms, 108 k-points, 864-point k-mesh for the density of states): 26 s on 16 vCPUs (AMD EPYC 9R45).", "Together these used 55 vCPU-minutes."]}}